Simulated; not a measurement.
{"formula": "Li7NbO6", "space_group": "R3", "property": "elastic stiffness", "method": {"name": "r²SCAN, from the stresses under strains of about 1% with the atoms relaxed, at 0 K", "program": "dft", "known_error": "In our tests of r²SCAN on semiconductors and insulators without moments, the bulk modulus was typically 6% from the measured one (167 crystals), and the shear modulus 4%, mostly too high (57)."}, "notes": ["The constants are the independent ones, in Voigt's notation, with x along a and y in the plane of a and b.", "The first three moduli are a polycrystal's, as Hill's means of Reuss's and Voigt's bounds, and they give the sound speeds and the Debye temperature. The hydrostatic bulk modulus is a single crystal's, in the limit of zero pressure. The minimum conductivity is Cahill's estimate of what vibrations alone would carry in the same solid fully disordered, at high temperature, and isn't the crystal's.", "An elastically stable crystal can still have unstable vibrations.", "The remaining notes are on the crystal's structure and ground state.", "In a wide-gap oxide of Ti, V, Nb, Ta, Mo or W, the gap in r²SCAN is typically 0 to 15% below the measured edge of absorption, by our tests."], "values": {"bulk_modulus_GPa": 102, "shear_modulus_GPa": 62.5, "young_modulus_GPa": 156, "poisson_ratio": 0.25, "elastically_stable": true, "elastic_constants_GPa": {"C11": 170, "C12": 62.7, "C13": 65.6, "C33": 189, "C44": 79.8, "C14": 9.5, "C15": 12.2}, "density_g_per_cm3": 3.08, "hydrostatic_bulk_modulus_GPa": 102, "bulk_modulus_bounds_GPa": [102, 102], "shear_modulus_bounds_GPa": [60.0, 65.0], "universal_anisotropy_index": 0.42, "bulk_over_shear_modulus": 1.63, "young_moduli_along_x_y_z_GPa": [131, 131, 152], "linear_compressibilities_along_x_y_z_per_TPa": [3.49, 3.49, 2.87], "longitudinal_sound_speed_km_per_s": 7.75, "transverse_sound_speed_km_per_s": 4.5, "mean_sound_speed_km_per_s": 5.0, "debye_temperature_K": 711, "minimum_lattice_thermal_conductivity_W_per_m_K": 2.1}, "structure": {"cell": {"a": 5.516, "c": 14.576}, "sites": [["Li", "3a", 0, 0, 0], ["Li", "9b", 0.0065, 0.3886, 0.4619], ["Li", "9b", 0.0151, 0.7278, 0.5645], ["Nb", "3a", 0, 0, 0.3477], ["O", "9b", 0.0486, 0.6771, 0.095], ["O", "9b", 0.0549, 0.3531, 0.932]], "relaxed_in": "r²SCAN", "starting_structure": "a calculated one from the Materials Project"}, "ground_state": {"method": "r²SCAN", "program": "dft", "energy_above_hull_meV_per_atom": 39, "magnetic_order": "none"}, "run_times": {"this_property": ["r²SCAN relaxation in a fixed cell for the elastic constants, 5 runs (14 atoms, 162 k-points): from 6 s (1 step) to 14 s (5 steps) on 16 vCPUs (AMD EPYC), summing to 57 s."]}}